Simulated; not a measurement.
{"series": "AlN with n Mg on cation sites and n Zr on cation sites, in a cell of 48 formula units, as a film at +3% strain", "what_changes": "the number n", "about": "These values are gathered from the members' own records, and the series may have further members that aren't given here. A pair of members is compared in the methods that have both. The methods disagree on it if two put it in opposite orders, each by more than any stated margin, and it's otherwise too close to tell if one is within that margin. Signs are counted likewise. A percentage is null where the mean size is within the margin. Agreement between methods doesn't show that they're right.", "quantities": [{"quantity": "the wurtzite phase's gap, in eV", "methods_and_checks": ["DFT, from structures that the learned potential PET-MAD proposed. Each semilocal functional has its own relaxations, and any other method is a single point on those of r²SCAN+rVV10. A film is a bulk cell, strained from its own composition's stress-free wurtzite phase. The gap counts a defect's level. The nearest checks against measurements follow. The HSE06 gap, against AlScN, AlBN, AlYN and ZnMgO films: 12% off on 13 values (mark 10%); the changes are 39% off; 7 of 8 go the right way. This missed our marks."], "members": [{"member": "n = 0 (Al48N48)", "r²SCAN+rVV10": 4.26, "r²SCAN": 4.27, "PBEsol": 3.51, "LDA": 3.8, "HSE06": 4.99, "G₀W₀@r²SCAN": 5.73}, {"member": "n = 4 (Al40Mg4Zr4N48)", "r²SCAN+rVV10": 2.76, "r²SCAN": 2.79, "PBEsol": 2.34, "LDA": 2.32, "HSE06": 3.57}, {"member": "n = 8 (Al32Mg8Zr8N48)", "r²SCAN+rVV10": 2.04, "r²SCAN": 2.08, "PBEsol": 1.64, "LDA": 1.56, "HSE06": 2.82}], "agreement": {"margin": 0.03, "all methods": {"on_each_member's_sign": {"agree": 3, "disagree": 0}, "on_each_pair's_order": {"agree": 3, "disagree": 0}}, "r²SCAN against r²SCAN+rVV10": {"on_each_member's_sign": {"agree": 3, "disagree": 0}, "on_each_pair's_order": {"agree": 3, "disagree": 0}, "mean_difference": 0.0267, "mean_absolute_difference_as_percent_of_the_mean_size": 0.9, "mean_absolute_difference_in_changes_between_members_as_percent_of_their_mean_size": 1.4}, "PBEsol against r²SCAN+rVV10": {"on_each_member's_sign": {"agree": 3, "disagree": 0}, "on_each_pair's_order": {"agree": 3, "disagree": 0}, "mean_difference": -0.523, "mean_absolute_difference_as_percent_of_the_mean_size": 17.3, "mean_absolute_difference_in_changes_between_members_as_percent_of_their_mean_size": 15.8}, "LDA against r²SCAN+rVV10": {"on_each_member's_sign": {"agree": 3, "disagree": 0}, "on_each_pair's_order": {"agree": 3, "disagree": 0}, "mean_difference": -0.46, "mean_absolute_difference_as_percent_of_the_mean_size": 15.2, "mean_absolute_difference_in_changes_between_members_as_percent_of_their_mean_size": 1.8}, "HSE06 against r²SCAN+rVV10": {"on_each_member's_sign": {"agree": 3, "disagree": 0}, "on_each_pair's_order": {"agree": 3, "disagree": 0}, "mean_difference": 0.773, "mean_absolute_difference_as_percent_of_the_mean_size": 25.6, "mean_absolute_difference_in_changes_between_members_as_percent_of_their_mean_size": 3.6}}}, {"quantity": "the barrier to uniform reversal by the layered hexagonal structure, in meV per formula unit", "methods_and_checks": ["DFT, from structures that the learned potential PET-MAD proposed. Each semilocal functional has its own relaxations, and any other method is a single point on those of r²SCAN+rVV10. A film is a bulk cell, strained from its own composition's stress-free wurtzite phase. A barrier is its top over the starting state, so it leaves out the larger climb from any lower structure on the way. Barriers have no measured values. The nearest checks against measurements follow, for r²SCAN+rVV10. The steepest slope of a uniform reversal's energy against its polarisation, in stress-free cells, against alloy films' coercive fields: 4.0 times as large on 9 values (mark 50%). This missed our marks. In clamped AlScN it's 6 times. Films switch by nuclei and moving walls. That slope's relative changes, against those of coercive fields: the changes are 39% off; 12 of 14 go the right way. This met our marks."], "members": [{"member": "n = 0 (Al48N48)", "r²SCAN+rVV10": 212.6, "r²SCAN": 221.2, "PBEsol": 183.5, "LDA": 182.8, "HSE06": 211.9, "RPA@r²SCAN": 219.0}, {"member": "n = 4 (Al40Mg4Zr4N48)", "r²SCAN+rVV10": 136.5, "r²SCAN": 144.6, "PBEsol": 107.7, "LDA": 104.0, "HSE06": 134.3}, {"member": "n = 8 (Al32Mg8Zr8N48)", "r²SCAN+rVV10": 90.9, "r²SCAN": 99.9, "PBEsol": 62.4, "LDA": 57.4, "HSE06": 88.6}], "agreement": {"margin": 2.0, "all methods": {"on_each_member's_sign": {"agree": 3, "disagree": 0}, "on_each_pair's_order": {"agree": 3, "disagree": 0}}, "r²SCAN against r²SCAN+rVV10": {"on_each_member's_sign": {"agree": 3, "disagree": 0}, "on_each_pair's_order": {"agree": 3, "disagree": 0}, "mean_difference": 8.57, "mean_absolute_difference_as_percent_of_the_mean_size": 5.8, "mean_absolute_difference_in_changes_between_members_as_percent_of_their_mean_size": 0.7}, "PBEsol against r²SCAN+rVV10": {"on_each_member's_sign": {"agree": 3, "disagree": 0}, "on_each_pair's_order": {"agree": 3, "disagree": 0}, "mean_difference": -28.8, "mean_absolute_difference_as_percent_of_the_mean_size": 19.6, "mean_absolute_difference_in_changes_between_members_as_percent_of_their_mean_size": 0.5}, "LDA against r²SCAN+rVV10": {"on_each_member's_sign": {"agree": 3, "disagree": 0}, "on_each_pair's_order": {"agree": 3, "disagree": 0}, "mean_difference": -31.9, "mean_absolute_difference_as_percent_of_the_mean_size": 21.8, "mean_absolute_difference_in_changes_between_members_as_percent_of_their_mean_size": 3.0}, "HSE06 against r²SCAN+rVV10": {"on_each_member's_sign": {"agree": 3, "disagree": 0}, "on_each_pair's_order": {"agree": 3, "disagree": 0}, "mean_difference": -1.73, "mean_absolute_difference_as_percent_of_the_mean_size": 1.2, "mean_absolute_difference_in_changes_between_members_as_percent_of_their_mean_size": 1.3}}}, {"quantity": "the barrier on the lowest free path found, in meV per formula unit", "methods_and_checks": ["DFT, from structures that the learned potential PET-MAD proposed. Each semilocal functional has its own relaxations, and any other method is a single point on those of r²SCAN+rVV10. A film is a bulk cell, strained from its own composition's stress-free wurtzite phase. A barrier is its top over the starting state, so it leaves out the larger climb from any lower structure on the way. On a free path the rows of atoms needn't reverse in step, so its barrier depends on the cell's size. The main method is r²SCAN+rVV10. The other methods have only the saddle that is highest in the main one. Barriers have no measured values. The nearest checks against measurements follow, for r²SCAN+rVV10. The steepest slope of a uniform reversal's energy against its polarisation, in stress-free cells, against alloy films' coercive fields: 4.0 times as large on 9 values (mark 50%). This missed our marks. In clamped AlScN it's 6 times. Films switch by nuclei and moving walls. That slope's relative changes, against those of coercive fields: the changes are 39% off; 12 of 14 go the right way. This met our marks."], "members": [{"member": "n = 0 (Al48N48)", "r²SCAN+rVV10": 81.3, "r²SCAN": 78.8, "PBEsol": 78.1, "LDA": 80.9, "HSE06": 79.1}, {"member": "n = 4 (Al40Mg4Zr4N48)", "r²SCAN+rVV10": 63.8, "r²SCAN": 62.5, "PBEsol": 60.4, "LDA": 61.4, "HSE06": 62.4}, {"member": "n = 8 (Al32Mg8Zr8N48)", "r²SCAN+rVV10": 44.4, "r²SCAN": 44.5, "PBEsol": 39.5, "LDA": 38.4, "HSE06": 43.5}], "agreement": {"margin": 2.0, "all methods": {"on_each_member's_sign": {"agree": 3, "disagree": 0}, "on_each_pair's_order": {"agree": 3, "disagree": 0}}, "r²SCAN against r²SCAN+rVV10": {"on_each_member's_sign": {"agree": 3, "disagree": 0}, "on_each_pair's_order": {"agree": 3, "disagree": 0}, "mean_difference": -1.23, "mean_absolute_difference_as_percent_of_the_mean_size": 2.1, "mean_absolute_difference_in_changes_between_members_as_percent_of_their_mean_size": 7.0}, "PBEsol against r²SCAN+rVV10": {"on_each_member's_sign": {"agree": 3, "disagree": 0}, "on_each_pair's_order": {"agree": 3, "disagree": 0}, "mean_difference": -3.83, "mean_absolute_difference_as_percent_of_the_mean_size": 6.1, "mean_absolute_difference_in_changes_between_members_as_percent_of_their_mean_size": 4.6}, "LDA against r²SCAN+rVV10": {"on_each_member's_sign": {"agree": 3, "disagree": 0}, "on_each_pair's_order": {"agree": 3, "disagree": 0}, "mean_difference": -2.93, "mean_absolute_difference_as_percent_of_the_mean_size": 4.6, "mean_absolute_difference_in_changes_between_members_as_percent_of_their_mean_size": 15.2}, "HSE06 against r²SCAN+rVV10": {"on_each_member's_sign": {"agree": 3, "disagree": 0}, "on_each_pair's_order": {"agree": 3, "disagree": 0}, "mean_difference": -1.5, "mean_absolute_difference_as_percent_of_the_mean_size": 2.4, "mean_absolute_difference_in_changes_between_members_as_percent_of_their_mean_size": 3.5}}}, {"quantity": "the polarisation that reverses by the layered hexagonal structure, in μC/cm²", "methods_and_checks": ["DFT, from structures that the learned potential PET-MAD proposed. Each semilocal functional has its own relaxations, and any other method is a single point on those of r²SCAN+rVV10. A film is a bulk cell, strained from its own composition's stress-free wurtzite phase. The nearest checks against measurements follow, for r²SCAN+rVV10. The polarisation, against the remanent one of AlScN, AlBN, AlYN, AlGdN, GaScN and ZnMgO films: 7% off on 15 values (mark 10%); the changes are 37% off; 6 of 6 go the right way. This met our marks."], "members": [{"member": "n = 0 (Al48N48)", "r²SCAN+rVV10": 121.0, "r²SCAN": 120.8, "PBEsol": 119.1, "LDA": 120.9}, {"member": "n = 4 (Al40Mg4Zr4N48)", "r²SCAN+rVV10": 106.9, "r²SCAN": 107.4, "PBEsol": 104.3, "LDA": 105.2}, {"member": "n = 8 (Al32Mg8Zr8N48)", "r²SCAN+rVV10": 94.2, "r²SCAN": 95.3, "PBEsol": 90.2, "LDA": 89.9}], "agreement": {"margin": 0.3, "all methods": {"on_each_member's_sign": {"agree": 3, "disagree": 0}, "on_each_pair's_order": {"agree": 3, "disagree": 0}}, "r²SCAN against r²SCAN+rVV10": {"on_each_member's_sign": {"agree": 3, "disagree": 0}, "on_each_pair's_order": {"agree": 3, "disagree": 0}, "mean_difference": 0.467, "mean_absolute_difference_as_percent_of_the_mean_size": 0.6, "mean_absolute_difference_in_changes_between_members_as_percent_of_their_mean_size": 4.9}, "PBEsol against r²SCAN+rVV10": {"on_each_member's_sign": {"agree": 3, "disagree": 0}, "on_each_pair's_order": {"agree": 3, "disagree": 0}, "mean_difference": -2.83, "mean_absolute_difference_as_percent_of_the_mean_size": 2.6, "mean_absolute_difference_in_changes_between_members_as_percent_of_their_mean_size": 7.8}, "LDA against r²SCAN+rVV10": {"on_each_member's_sign": {"agree": 3, "disagree": 0}, "on_each_pair's_order": {"agree": 3, "disagree": 0}, "mean_difference": -2.03, "mean_absolute_difference_as_percent_of_the_mean_size": 1.9, "mean_absolute_difference_in_changes_between_members_as_percent_of_their_mean_size": 15.7}}}]}